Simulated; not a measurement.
{"property": "core-level binding energies and their shifts (XPS)", "surface": "bare Co(0001)", "species": "MoF6 (molybdenum hexafluoride), after a reaction on the surface. It is split into F5Mo (bonded to the surface's Co) and F (bonded to the surface's Co). Within the adsorbate 1 Mo–F bond opened.", "series": ["Core levels of the products of the adsorption of compounds of Mo on bare Co(0001), changing the ligands", "Core levels of the products of the adsorption of the compounds MF6 on bare Co(0001), changing the central atom M", "Core levels of the products of the adsorption of MoF6 on the close-packed faces of bare metals, changing the metal", "Core levels of the products of the adsorption of MoF6 on the metals, nitrides and oxides that meet in selective deposition, changing the surface"], "slab": "The slab was cut from the bulk crystal, with 4 atomic layers. The lowest 2 are held at the bulk's places. Here its cell has 64 Co, Mo and 6 F in all, on 0.84 nm², which makes 1.19 of the added species per nm².", "definition": "A binding energy is the energy that takes one electron out of that atom's core shell, with the other electrons relaxed and the nuclei held, as in the main line of an X-ray photoelectron spectrum (XPS). It counts from the Fermi level. For a shift from a gas, the clean face's work function is added. A shift is this line less the other, so that a positive one is a higher binding energy. Its initial-state part is the change in the depth of the shell's Kohn–Sham level without a hole, and its final-state part is the rest, which is negative where the hole is better screened. Satellites, multiplets and vibrations are left out.", "method": "Plane-wave PAW DFT in VASP 6.6.1, in r²SCAN, RPBE and PBEsol, all on that one structure, with a cutoff of 450 eV, real-space projectors, Gaussian smearing of 0.15 eV, a shifted 3×3 mesh, and the Coulomb kernel cut off across the vacuum. The PAW files are Co, Mo_sv and F. Each energy is the difference of two self-consistent total energies, with and without the hole (ΔSCF). The hole is spherical and has no spin, and the rest of the core is frozen. The runs are spin-polarised, with a free moment. The electron goes to the Fermi level. Our own classical correction, for a charge and its mirror image with the calculated dipole, takes out the repulsion of the hole's periodic images. Charges are Bader's, from critic2, and count the hole's own. They're only a rough guide to a shift, since a hole makes its atom's basin swell, and the border between two atoms of one element moves easily. So a species' gain of Bader electrons overstates what the hole draws from the slab, most of all where its atom is bonded to the surface. A bond here is a distance within about 0.4 Å of the sum of two covalent radii.", "scale": "The calculation gives only differences, so each functional is made to match one measured line of each element, which no shift depends on: Mo 3d5/2 at 227.9 eV from the Fermi level in molybdenum (as given by the X-Ray Data Booklet); F 1s at 694.31 eV in HF gas (as given by Beach, 1985); Co 2p3/2 at 778.06 eV from the Fermi level in CoTe₂ (as given by Shelke et al., 2025).", "known_errors": "Our lab check was on faces of metals, clean and with atoms or small molecules. r²SCAN missed 19 measured shifts of the substrate's own top atoms by 0.07 eV on average, or 20% of their mean size (RPBE by 0.06 eV and PBEsol by 0.06 eV), and by 0.1 at most, and had the right sign in 15 of the 15 of 0.2 eV or more. It missed 34 binding energies by 0.20 eV on average, or 0.05% (RPBE by 0.26 eV and PBEsol by 0.27 eV), and by 0.7 at most. In a change of those from one species or surface to another it missed by 0.29 eV, or 23% of the changes' mean size. That met our own marks. It had no case like this one, with such a species on this sort of substrate, so these values' errors may be larger. A transition metal's own line in a compound is less sure: r²SCAN missed 6 measured shifts of Ti, Cr, Fe and Co between gases by 0.45 eV on average, or 18% (HSE06 by 0.30 eV). The scale of Mo and Co is set in a metallic crystal, and carries over to other materials less well. On such scales r²SCAN's binding energies of gases were off from measurements by -0.1 to +0.1 eV for Sn, -1.2 to -0.3 eV for Ti, -1.1 to -0.3 eV for Cr, +0.3 to +0.4 eV for Fe and +0.2 to +0.9 eV for Co (at most 0.3%), and no other element was tested. A distance between such a line and another element's has that error too, and shifts between like compounds should be surer. On the molecules by which we chose the PAW files, r²SCAN's shifts differed on average from those of all-electron PySCF, whose whole core relaxes, by 0.17 eV for Mo (3%; 4 molecules; 0.04 eV in the final-state part alone), 0.03 eV for F (3%; 8 molecules; 0.01 eV in the final-state part alone) and 0.04 eV for Co (5%; 2 molecules; 0.17 eV in the final-state part alone). In tests on Al, Cu or Ru, a line moved by 0.02 eV on average and 0.07 at most with the holes twice as far apart, at the same coverage (6 holes, in PBEsol); by 0.01 eV on average and 0.02 at most with a finer k-mesh (6 holes, in PBEsol); by 0.04 eV on average and 0.14 at most with a cutoff of 600 eV and exact projectors (6 holes, in r²SCAN). At the top of a tall species the holes' distance moved one by 0.11 eV. No thicker slab of a metal was tested. No shift of a surface species from a free molecule was checked against measurements, and such a one also has the error of the face's vacuum level. The lines are for this coverage, and include the field of the species in the other cells. In three PBEsol tests outside metals, a quarter of the coverage moved a line by 0.14 to 0.37 eV, or 14 to 27% of the species' change to the vacuum level. A line also depends on its structure: bonds 0.02 Å shorter moved one molecule's Hf 4f by 0.22 eV.", "substrate": {"about": "Its own lines are of a hole in a supercell of 36 atoms of the bulk crystal, at the slab's calculated lattice. The scales' crystals have lattices of their own, so even a pure metal's line can differ a little from the one that sets its scale.", "binding_energy_eV": {"Co 2p3/2": {"r²SCAN": 778.42, "RPBE": 778.29, "PBEsol": 778.35}}, "clean_face's_work_function_eV": {"r²SCAN": 5.01, "RPBE": 4.78, "PBEsol": 5.1}, "work_function_with_the_species_in_r²SCAN_eV": 5.79}, "lines": [{"line": "Mo 3d5/2", "atom": "Mo1", "which_is": "Mo in F5Mo, bonded to 5 F, and to Co of the surface", "atoms_like_it_with_itself": 1, "bond_lengths_ang": {"F": [1.85, 1.94, 1.94, 2.04, 2.04], "surface Co": [2.46]}, "height_over_the_clean_face's_outermost_heavy_atom_ang": 2.2, "doubt": "The atom has a moment, so its measured line is split by the hole's spin, and this is only about the mean of those parts.", "binding_energy_eV": {"r²SCAN": 229.71, "RPBE": 229.76, "PBEsol": 229.85}, "shifts": [{"from": "free MoF6's Mo bonded to 6 F", "eV": {"r²SCAN": -8.95, "RPBE": -8.37, "PBEsol": -7.96}, "initial-state_part_in_r²SCAN_eV": -4.1, "final-state_part_in_r²SCAN_eV": -4.85}], "in_r²SCAN": {"bader_charge_without_and_with_the_hole_e": [2.18, 1.85], "species'_gain_of_bader_electrons_with_the_hole": 1.19, "moment_without_and_with_the_hole_muB": [-1.18, -1.85], "correction_for_the_hole's_images_already_included_eV": -0.01}}, {"line": "F 1s", "atom": "F2", "which_is": "F, bonded to 3 Co of the surface", "atoms_like_it_with_itself": 1, "bond_lengths_ang": {"surface Co": [1.98, 1.98, 2.19]}, "height_over_the_clean_face's_outermost_heavy_atom_ang": 1.4, "binding_energy_eV": {"r²SCAN": 683.67, "RPBE": 683.59, "PBEsol": 683.72}, "shifts": [{"from": "free MoF6's F bonded to Mo", "eV": {"r²SCAN": -4.46, "RPBE": -4.51, "PBEsol": -4.27}, "initial-state_part_in_r²SCAN_eV": -1.44, "final-state_part_in_r²SCAN_eV": -3.02}], "in_r²SCAN": {"bader_charge_without_and_with_the_hole_e": [-0.69, -0.06], "species'_gain_of_bader_electrons_with_the_hole": 0.52, "correction_for_the_hole's_images_already_included_eV": 0.0}}, {"line": "F 1s", "atom": "F3", "which_is": "F in F5Mo, bonded to Mo, and to Co of the surface", "atoms_like_it_with_itself": 2, "bond_lengths_ang": {"Mo": [2.04], "surface Co": [2.02]}, "height_over_the_clean_face's_outermost_heavy_atom_ang": 2.1, "binding_energy_eV": {"r²SCAN": 683.45, "RPBE": 683.55, "PBEsol": 683.71}, "shifts": [{"from": "free MoF6's F bonded to Mo", "eV": {"r²SCAN": -4.68, "RPBE": -4.55, "PBEsol": -4.28}, "initial-state_part_in_r²SCAN_eV": -1.86, "final-state_part_in_r²SCAN_eV": -2.82}], "in_r²SCAN": {"bader_charge_without_and_with_the_hole_e": [-0.68, -0.03], "species'_gain_of_bader_electrons_with_the_hole": 0.64, "correction_for_the_hole's_images_already_included_eV": -0.01}}, {"line": "F 1s", "atom": "F4", "which_is": "F in F5Mo, bonded to Mo, and to Co of the surface", "atoms_like_it_with_itself": 2, "bond_lengths_ang": {"Mo": [1.94], "surface Co": [2.1]}, "height_over_the_clean_face's_outermost_heavy_atom_ang": 2.2, "binding_energy_eV": {"r²SCAN": 684.04, "RPBE": 684.1, "PBEsol": 684.25}, "shifts": [{"from": "free MoF6's F bonded to Mo", "eV": {"r²SCAN": -4.09, "RPBE": -4.0, "PBEsol": -3.75}, "initial-state_part_in_r²SCAN_eV": -1.17, "final-state_part_in_r²SCAN_eV": -2.92}], "in_r²SCAN": {"bader_charge_without_and_with_the_hole_e": [-0.65, -0.03], "species'_gain_of_bader_electrons_with_the_hole": 0.66, "correction_for_the_hole's_images_already_included_eV": -0.01}}, {"line": "F 1s", "atom": "F5", "which_is": "F in F5Mo, bonded to Mo", "atoms_like_it_with_itself": 1, "bond_lengths_ang": {"Mo": [1.85]}, "height_over_the_clean_face's_outermost_heavy_atom_ang": 3.8, "binding_energy_eV": {"r²SCAN": 683.41, "RPBE": 683.57, "PBEsol": 683.7}, "shifts": [{"from": "free MoF6's F bonded to Mo", "eV": {"r²SCAN": -4.72, "RPBE": -4.52, "PBEsol": -4.3}, "initial-state_part_in_r²SCAN_eV": -1.89, "final-state_part_in_r²SCAN_eV": -2.83}], "in_r²SCAN": {"bader_charge_without_and_with_the_hole_e": [-0.56, 0.03], "species'_gain_of_bader_electrons_with_the_hole": 0.88, "correction_for_the_hole's_images_already_included_eV": -0.1}}, {"line": "Co 2p3/2", "atom": "Co6", "which_is": "surface Co bonded to 9 Co, and to F and Mo of the species", "atoms_like_it_with_itself": 1, "bond_lengths_ang": {"Co": "2.34 to 2.56", "species F": [2.19], "species Mo": [2.46]}, "height_over_the_clean_face's_outermost_heavy_atom_ang": 0.0, "doubt": "The atom has a moment, so its measured line is split by the hole's spin, and this is only about the mean of those parts.", "binding_energy_eV": {"r²SCAN": 778.33, "RPBE": 778.18, "PBEsol": 778.26}, "shifts": [{"from": "the substrate's own line", "eV": {"r²SCAN": -0.09, "RPBE": -0.11, "PBEsol": -0.09}, "initial-state_part_in_r²SCAN_eV": 0.09, "final-state_part_in_r²SCAN_eV": -0.18}], "in_r²SCAN": {"bader_charge_without_and_with_the_hole_e": [0.08, -0.04], "moment_without_and_with_the_hole_muB": [1.76, 0.28], "correction_for_the_hole's_images_already_included_eV": 0.0}}, {"line": "Co 2p3/2", "atom": "Co7", "which_is": "surface Co bonded to 9 Co, and to F of the species", "atoms_like_it_with_itself": 6, "bond_lengths_ang": {"Co": "2.45 to 2.53", "species F": [2.02]}, "height_over_the_clean_face's_outermost_heavy_atom_ang": 0.2, "doubt": "The atom has a moment, so its measured line is split by the hole's spin, and this is only about the mean of those parts.", "binding_energy_eV": {"r²SCAN": 778.24, "RPBE": 778.06, "PBEsol": 778.12}, "shifts": [{"from": "the substrate's own line", "eV": {"r²SCAN": -0.18, "RPBE": -0.23, "PBEsol": -0.23}, "initial-state_part_in_r²SCAN_eV": -0.15, "final-state_part_in_r²SCAN_eV": -0.03}], "in_r²SCAN": {"bader_charge_without_and_with_the_hole_e": [0.24, 0.1], "moment_without_and_with_the_hole_muB": [1.94, 0.59], "correction_for_the_hole's_images_already_included_eV": 0.0}}], "agreement_of_the_functionals": {"shifts_whose_sign_they_agree_on": 6, "shifts_whose_sign_they_disagree_on": 0, "other_shifts_within_0.1_eV_of_zero_in_one_or_more": 1, "their_mean_span": "0.35 eV, or 9% of the shifts' mean size"}, "clean_face's_top_atoms'_binding_energies_in_r²SCAN_eV": ["Co bonded to 9 Co, 0.0 Å deep: 778.28", "Co bonded to 12 Co, 1.9 Å deep: 778.47"], "structure": {"about": "In Å, with z along the outward normal. The atoms with lines are numbered, and the rest of the species and the slab's nearest atoms follow.", "cell_ang": [[9.853, 0.0, 0.0], [-4.927, 8.533, 0.0], [0.0, 0.0, 20.0]], "atoms": ["Mo1 0.00 0.00 0.00", "F2 -2.28 1.32 -0.80", "F3 -1.70 -1.13 -0.14", "F4 1.92 0.31 -0.05", "F5 -0.85 0.49 1.57", "Co6 -0.86 0.50 -2.25", "Co7 -2.13 -1.64 -2.04", "F 0.13 2.03 -0.13", "F 0.69 -1.82 -0.06", "Co -2.15 2.71 -2.20", "Co -3.42 0.51 -2.20", "Co 0.35 2.67 -2.04", "Co 0.39 -1.67 -2.13", "Co 1.64 0.50 -2.13", "Co -0.91 -0.92 -4.11", "Co 0.35 1.25 -4.11", "Co -2.14 1.24 -4.18", "Co -3.37 -3.74 -2.25", "Co -0.92 -3.76 -2.26", "Co -4.58 -1.62 -2.26", "Co -3.34 -0.90 -4.13", "Co -2.14 -3.02 -4.15", "Co -3.34 4.77 -2.27", "Co -5.80 0.51 -2.27", "Co 0.30 -5.86 -2.27", "Co -7.00 -1.64 -2.28", "Co -8.31 -0.89 -4.12", "Co -2.13 -5.86 -2.26", "Co -0.88 3.35 -4.13", "Co -4.60 5.51 -4.15", "Co -4.60 -3.03 -4.18"]}, "run_times": ["the ground state of a slab in VASP, in PBEsol and then RPBE and then r²SCAN (71 atoms): 6,425 s on 16 vCPUs (AMD EPYC).", "a core hole of a slab in VASP, in PBEsol and then RPBE and then r²SCAN, 7 runs (71 atoms): 4,647 to 8,405 s each on 16 vCPUs (AMD EPYC, Intel Xeon)."]}